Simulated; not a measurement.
{"material": "amorphous SiO₂/largely crystalline HfO₂ with an oxide layer of 75% Mg and 25% B", "family": "dipole layers between amorphous silica and largely crystalline hafnia", "design": {"dopant": "Mg", "codopant": "B", "share": 25}, "added_cations_1e14_per_cm2": {"B": 1.81, "Mg": 5.44}, "method": "Learned potentials made this structure. NEP89 quenched the two films, and PET-MAD relaxed them, and then, with every mass set to 25 u, melted the middle of the stack at 5000 K, held it at 3200 K for 4.5 ps, cooled it to 1400 K in 9 ps and then to 100 K, and relaxed it. r²SCAN at 500 eV (PAW, Γ point, dipole correction) then relaxed it for up to 12 steps, towards 0.12 eV/Å. Atoms tagged 0 stayed where the potentials put them, and those tagged 2 moved as one body. The undoped stacks' and crystalline oxides' values were calculated beforehand in the DFT code, with the same PAW files. A threshold shift is the vacuum step of a blank, which is the same stack with a layer of HfO₂, less this stack's.", "check_against_measurements": "This method missed its check: for six elements, differences between mean shifts were 0.32 V off, where 0.25 was allowed and predicting no change gives 0.44. That supports a large change's direction, and not its size. The other quantities are unchecked.", "limits": "There is no silicon channel, gate metal or fixed charge, and the layer was put at the interface by hand. The potentials have no explicit long-range electrostatics. PET-MAD's energies favour large dipoles more than r²SCAN's do, so it probably exaggerates differences between layers. The slab's free faces can set its gap. The melt's height is fixed by an assumed volume for each oxide, which the added thickness mostly repeats.", "note": "This is one small glass. Its step scatters from glass to glass by 0.6 to 1.2 V, depending on the layer, so only the mean of many is a prediction. A state's shares are as the DFT code divides it among the atoms, and another division would give other shares.", "zero_of_the_shifts": "The blank only adds HfO₂ to HfO₂, which should shift nothing, yet its vacuum step lies 0.26 ± 0.05 V from that of the stack with no layer, for an unknown cause. So the zero of these shifts is unsure by about that much, and those from the blank were mostly more negative than the measured ones. This layer's mean shift is negative from the blank and positive from the stack with no layer, so the calculation doesn't show which way it moves a threshold.", "threshold_shift_of_all_cells_V": {"mean": -0.248, "standard_error": 0.075, "cells": 127, "mean_from_the_stack_with_no_layer": 0.017}, "r2SCAN": {"vacuum_step_hafnia_less_silica_eV": -0.079, "slab_gap_eV": 3.962, "highest_filled_state_shares": {"O": 0.95, "Si": 0.0, "Hf": 0.05, "Mg": 0.01, "B": 0.0}, "lowest_empty_state_shares": {"O": 0.66, "Si": 0.19, "Hf": 0.05, "Mg": 0.09, "B": 0.01}, "threshold_shift_V": -0.655, "largest_force_left_eV_per_angstrom": 0.116, "dopants": {"B": {"effective_coordination_number": 2.97, "oxygen_bond_angstrom": 1.379, "share_of_its_oxygens_on_Si": 0.33, "share_of_its_oxygens_on_Hf": 0.83}, "Mg": {"effective_coordination_number": 3.85, "oxygen_bond_angstrom": 2.013, "share_of_its_oxygens_on_Si": 0.57, "share_of_its_oxygens_on_Hf": 0.67}}, "Si_O_Si_bridges": 40, "oxygens_on_one_Si": 16, "O_O_bonds": 0}, "structure_from_the_learned_potentials": {"cell_angstrom": [10.5, 10.5, 28.0], "elements": "O O Si O O O O O O O Si O O O Si Si O O Si Si O O Si Si O O Si O Si Si O Si Si Si Si Si O Si Si O Si O Si O O O O O Si O O O O O O Si O O O O O O O Si O O Si O O O O O O Hf Hf Hf O O O Hf O O O O O Hf O O O Hf Hf Hf O O O Hf O O O O O Hf O O O O O O O Hf O O O O Hf O Hf O O Hf Hf O O O Hf O O O O O Hf O Hf Hf Hf Hf O Hf O O O Hf O Hf O Mg Mg B O O Mg O Mg Mg O O Mg O B O O", "tags": "10100010110100101111011010000011100011111111101011110000100000100001011122112221211122111112122221211212212122121111121221112222222111121112222111111111111111111", "positions_angstrom": [[8.591, 8.835, 9.944], [10.096, 2.97, 5.964], [2.097, 0.337, 11.052], [10.276, 7.886, 8.087], [8.275, 9.634, 7.444], [0.673, 5.413, 7.206], [1.216, 6.296, 9.616], [6.567, 9.819, 5.299], [2.03, 5.591, 12.004], [1.057, 1.045, 12.036], [7.968, 6.648, 6.313], [4.62, 2.092, 17.334], [10.433, 0.871, 7.509], [6.603, 4.826, 8.305], [6.141, 10.298, 12.273], [10.237, 1.318, 5.954], [6.564, 1.297, 12.203], [9.576, 3.344, 15.289], [8.826, 3.649, 13.863], [1.473, 5.066, 10.634], [8.426, 7.992, 5.457], [3.233, 1.451, 10.693], [2.596, 5.667, 15.525], [3.906, 7.888, 7.863], [4.209, 7.49, 12.031], [9.047, 0.356, 5.33], [1.273, 0.52, 8.34], [5.052, 3.951, 6.484], [8.095, 9.594, 5.831], [8.754, 8.41, 8.396], [5.506, 4.429, 10.869], [4.174, 8.699, 10.937], [3.05, 2.562, 9.503], [2.573, 0.771, 5.8], [4.541, 2.48, 6.934], [5.128, 10.182, 5.964], [2.877, 9.53, 11.656], [9.94, 1.267, 11.895], [8.655, 8.898, 11.58], [7.26, 9.11, 12.388], [6.731, 4.962, 9.95], [5.343, 9.782, 10.941], [3.324, 3.001, 14.156], [2.648, 4.048, 10.043], [10.456, 4.399, 10.735], [2.347, 10.496, 7.235], [6.975, 0.263, 18.379], [4.578, 6.407, 7.714], [9.431, 3.384, 9.925], [7.982, 3.899, 10.428], [7.304, 6.334, 10.494], [9.318, 5.088, 13.236], [7.896, 7.128, 7.882], [5.435, 1.147, 6.646], [3.135, 2.264, 6.138], [9.962, 4.317, 6.926], [9.757, 8.978, 17.236], [4.354, 2.448, 8.541], [2.32, 7.533, 7.624], [6.473, 6.124, 5.956], [8.878, 5.3, 6.203], [1.109, 0.936, 5.119], [3.955, 8.316, 9.412], [0.96, 6.769, 8.1], [9.624, 3.639, 8.373], [4.681, 8.892, 6.849], [5.628, 5.337, 7.107], [1.729, 2.054, 8.727], [3.78, 10.468, 5.04], [9.405, 7.553, 12.131], [9.67, 1.872, 10.401], [1.324, 10.213, 9.728], [5.82, 5.659, 20.949], [7.074, 2.157, 22.53], [8.966, 3.974, 17.421], [6.053, 1.946, 18.736], [8.543, 5.661, 21.136], [5.82, 2.158, 20.948], [5.782, 0.408, 22.905], [3.18, 8.404, 13.706], [5.781, 7.414, 22.905], [9.962, 0.453, 19.405], [1.805, 2.507, 14.169], [9.428, 10.261, 11.983], [0.528, 3.91, 22.897], [9.659, 7.41, 21.424], [6.898, 7.686, 18.014], [3.499, 6.929, 15.022], [8.096, 5.543, 16.116], [0.476, 9.231, 18.887], [0.521, 1.843, 15.587], [7.077, 9.156, 22.53], [3.106, 10.152, 14.783], [3.295, 2.16, 21.145], [5.823, 9.155, 20.947], [9.657, 3.91, 21.422], [0.528, 0.409, 22.898], [4.356, 9.23, 17.342], [8.544, 9.159, 21.137], [4.836, 3.949, 19.28], [4.118, 3.744, 12.981], [4.407, 7.412, 21.435], [10.307, 5.636, 17.327], [8.224, 7.408, 22.954], [2.969, 3.91, 22.957], [1.786, 7.631, 18.698], [5.781, 3.912, 22.906], [2.043, 3.897, 18.947], [8.222, 3.91, 22.949], [1.819, 9.158, 22.53], [5.173, 5.142, 17.064], [0.527, 7.409, 22.898], [4.666, 7.311, 19.284], [9.968, 3.835, 19.265], [5.978, 5.767, 18.794], [3.372, 4.173, 15.385], [0.781, 2.036, 18.834], [0.57, 5.654, 20.941], [7.198, 3.669, 13.98], [1.821, 5.657, 22.529], [7.076, 5.66, 22.53], [7.901, 5.414, 18.612], [4.593, 0.461, 19.361], [7.159, 3.105, 17.427], [9.658, 0.41, 21.424], [3.292, 9.162, 21.145], [2.968, 0.41, 22.96], [3.293, 5.661, 21.143], [0.567, 2.158, 20.943], [8.224, 0.408, 22.952], [4.408, 0.41, 21.436], [2.012, 2.224, 16.94], [0.994, 5.74, 18.868], [8.693, 7.0, 17.427], [5.749, 9.25, 18.742], [4.409, 3.912, 21.433], [2.58, 5.74, 17.168], [3.568, 3.775, 17.601], [9.8, 7.361, 19.278], [0.569, 9.155, 20.943], [8.54, 2.159, 21.136], [1.821, 2.159, 22.529], [2.967, 7.41, 22.958], [10.377, 6.848, 13.892], [9.498, 8.09, 15.192], [3.46, 0.476, 17.556], [8.841, 5.774, 11.453], [9.911, 9.246, 15.883], [9.414, 2.344, 12.984], [5.024, 10.028, 13.532], [3.99, 5.327, 11.808], [4.327, 1.701, 14.433], [3.447, 7.559, 17.703], [5.959, 3.089, 12.43], [9.989, 2.146, 17.334], [1.157, 5.671, 14.868], [6.545, 4.358, 15.828], [1.788, 0.179, 18.485], [4.159, 0.355, 14.29], [10.402, 10.412, 15.397], [1.324, 8.116, 13.543]]}, "structure_after_r2SCAN": {"cell_angstrom": [10.5, 10.5, 28.0], "elements": "O O Si O O O O O O O Si O O O Si Si O O Si Si O O Si Si O O Si O Si Si O Si Si Si Si Si O Si Si O Si O Si O O O O O Si O O O O O O Si O O O O O O O Si O O Si O O O O O O Hf Hf Hf O O O Hf O O O O O Hf O O O Hf Hf Hf O O O Hf O O O O O Hf O O O O O O O Hf O O O O Hf O Hf O O Hf Hf O O O Hf O O O O O Hf O Hf Hf Hf Hf O Hf O O O Hf O Hf O Mg Mg B O O Mg O Mg Mg O O Mg O B O O", "tags": "10100010110100101111011010000011100011111111101011110000100000100001011122112221211122111112122221211212212122121111121221112222222111121112222111111111111111111", "positions_angstrom": [[8.642, 8.784, 9.948], [10.096, 2.97, 5.964], [2.241, 0.259, 11.017], [10.276, 7.886, 8.087], [8.275, 9.634, 7.444], [0.673, 5.413, 7.206], [1.228, 6.24, 9.6], [6.567, 9.819, 5.299], [1.891, 5.598, 12.028], [1.201, 1.014, 11.963], [7.968, 6.648, 6.313], [5.06, 1.686, 17.286], [10.433, 0.871, 7.509], [6.603, 4.826, 8.305], [6.38, 10.14, 12.202], [10.237, 1.318, 5.954], [6.758, 1.149, 12.097], [9.919, 2.977, 15.222], [9.124, 3.464, 13.871], [1.423, 5.015, 10.622], [8.426, 7.992, 5.457], [3.351, 1.396, 10.648], [3.059, 5.368, 15.535], [3.906, 7.888, 7.863], [4.342, 7.372, 12.025], [9.047, 0.356, 5.33], [1.273, 0.52, 8.34], [5.052, 3.951, 6.484], [8.095, 9.594, 5.831], [8.754, 8.41, 8.396], [5.558, 4.405, 10.835], [4.276, 8.608, 10.949], [3.075, 2.537, 9.528], [2.573, 0.771, 5.8], [4.541, 2.48, 6.934], [5.128, 10.182, 5.964], [3.047, 9.498, 11.639], [10.088, 1.158, 11.798], [8.886, 8.757, 11.57], [7.501, 8.966, 12.397], [6.808, 4.88, 9.942], [5.542, 9.577, 10.921], [3.621, 2.801, 14.096], [2.674, 4.02, 10.147], [10.441, 4.31, 10.715], [2.347, 10.496, 7.235], [7.522, -0.098, 18.302], [4.578, 6.407, 7.714], [9.431, 3.273, 9.903], [7.948, 3.682, 10.39], [7.501, 6.191, 10.5], [9.644, 4.91, 13.274], [7.896, 7.128, 7.882], [5.435, 1.147, 6.646], [3.135, 2.264, 6.138], [9.962, 4.317, 6.926], [10.408, 8.51, 17.12], [4.354, 2.448, 8.541], [2.32, 7.533, 7.624], [6.473, 6.124, 5.956], [8.878, 5.3, 6.203], [1.109, 0.936, 5.119], [3.98, 8.273, 9.42], [0.96, 6.769, 8.1], [9.624, 3.639, 8.373], [4.681, 8.892, 6.849], [5.628, 5.337, 7.107], [1.74, 2.056, 8.753], [3.78, 10.468, 5.04], [9.704, 7.43, 12.059], [9.766, 1.755, 10.301], [1.417, 10.173, 9.699], [6.434, 5.243, 20.902], [7.689, 1.741, 22.484], [9.44, 3.587, 17.39], [6.532, 1.545, 18.685], [9.157, 5.245, 21.089], [6.434, 1.741, 20.902], [6.397, -0.008, 22.859], [3.707, 8.221, 13.898], [6.395, 6.998, 22.858], [10.546, 0.039, 19.349], [2.129, 2.266, 14.123], [9.652, 10.134, 11.914], [1.142, 3.493, 22.85], [10.273, 6.993, 21.377], [7.502, 7.294, 17.99], [3.98, 6.648, 15.071], [8.56, 5.165, 16.102], [1.068, 8.837, 18.818], [0.925, 1.492, 15.571], [7.691, 8.74, 22.484], [3.619, 10.0, 15.026], [3.909, 1.744, 21.098], [6.437, 8.738, 20.9], [10.271, 3.493, 21.376], [1.143, -0.008, 22.851], [4.98, 8.766, 17.273], [9.159, 8.742, 21.09], [5.404, 3.526, 19.228], [4.26, 3.61, 12.876], [5.021, 6.996, 21.388], [10.837, 5.197, 17.27], [8.838, 6.991, 22.907], [3.583, 3.493, 22.91], [2.392, 7.254, 18.688], [6.395, 3.495, 22.859], [2.594, 3.526, 18.952], [8.836, 3.493, 22.902], [2.434, 8.742, 22.484], [5.619, 4.841, 17.068], [1.141, 6.993, 22.851], [5.277, 6.908, 19.259], [10.509, 3.406, 19.214], [6.56, 5.358, 18.777], [3.825, 3.887, 15.355], [1.284, 1.666, 18.763], [1.185, 5.237, 20.894], [7.486, 3.512, 13.944], [2.435, 5.241, 22.482], [7.69, 5.243, 22.483], [8.484, 5.035, 18.599], [5.15, 0.028, 19.297], [7.599, 2.776, 17.404], [10.272, -0.006, 21.378], [3.906, 8.746, 21.098], [3.582, -0.006, 22.913], [3.907, 5.245, 21.096], [1.182, 1.741, 20.896], [8.838, -0.008, 22.905], [5.023, -0.006, 21.389], [2.402, 1.99, 16.872], [1.525, 5.379, 18.82], [9.269, 6.6, 17.354], [6.361, 8.852, 18.696], [5.023, 3.496, 21.387], [3.047, 5.372, 17.161], [4.061, 3.398, 17.587], [10.406, 6.947, 19.215], [1.184, 8.738, 20.896], [9.155, 1.742, 21.09], [2.436, 1.743, 22.482], [3.581, 6.993, 22.911], [11.007, 6.558, 13.645], [10.081, 7.715, 15.022], [4.027, -0.022, 17.428], [8.921, 5.67, 11.608], [10.482, 8.832, 15.764], [9.542, 2.236, 12.841], [5.315, 9.853, 13.502], [4.0, 5.198, 11.765], [4.694, 1.556, 14.295], [4.061, 7.116, 17.703], [6.174, 2.967, 12.37], [10.414, 1.734, 17.291], [1.659, 5.406, 14.796], [6.965, 4.066, 15.838], [2.32, -0.196, 18.31], [4.54, 0.209, 14.323], [10.903, 10.048, 15.323], [1.887, 7.973, 13.618]]}, "run_times": ["melt and quench of 2 cells with the learned potential PET-MAD, 64 runs (161 atoms): 2,740 to 5,607 s each on 4 vCPUs (AMD EPYC, Intel Xeon).", "r²SCAN relaxation, 128 runs (161 atoms): 110 to 922 s each on 16 vCPUs (AMD EPYC, Intel Xeon).", "HSE06 single point, 4 runs (161 atoms): 529 to 701 s each on 16 vCPUs (AMD EPYC, Intel Xeon)."]}